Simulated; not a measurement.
{"formula": "Ba3Mg7Al2", "space_group": "R-3m", "property": "Bader charges", "method": {"name": "r²SCAN, with Bader's analysis of the density", "program": "our DFT code", "known_error": "In our tests on over 100 crystals, our DFT code's and VASP's mean charges of an element differed by 0.01 e in the median, and by about 0.3 e at most, in perchlorates, where our DFT code's match a calculation with all the electrons."}, "notes": ["Sites are numbered by element in the order of the structure's list, and are given only where an element's atoms differ by 0.05 e or more.", "A Bader charge is not an oxidation state: in a salt it's usually smaller, and in an alloy it also counts how the atoms share the space.", "Our own script averages the atoms' charges, and gives any maximum of the density on a bond between two like atoms of a non-metal or metalloid to those atoms.", "Electrons between the atoms, as in an electride, count as an atom's unless the density has a maximum there."], "structure": {"cell": {"a": 6.429, "c": 30.209}, "sites": [["Ba", "3a", 0, 0, 0], ["Ba", "6c", 0, 0, 0.1467], ["Mg", "3b", 0, 0, 0.5], ["Mg", "18h", 0.1661, 0.8339, 0.4095], ["Al", "6c", 0, 0, 0.3344]], "relaxed_in": "r²SCAN", "starting_structure": "a calculated one from the Alexandria database"}, "values": {"mean_charges_e": {"Ba": 0.98, "Mg": 0.29, "Al": -2.48}, "charges_of_unlike_sites_e": {"Ba1": 1.13, "Ba2": 0.91, "Mg1": -0.27, "Mg2": 0.38}, "mean_basin_volumes_Å3": {"Ba": 32.6, "Mg": 23.4, "Al": 49.5}}, "ground_state": {"method": "r²SCAN", "program": "our DFT code", "energy_above_hull_meV_per_atom": 62, "magnetic_order": "none"}, "run_times": {"this_property": ["Our DFT code, r²SCAN single point with Bader charges (12 atoms, 256 k-points): 23 s on 4 vCPUs (AMD EPYC)."]}}